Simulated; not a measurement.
{"formula": "CaMg2Pd2As2", "space_group": "R-3m", "property": "electric field gradients and quadrupole couplings", "method": {"name": "r²SCAN", "program": "dft", "known_error": "In our tests on 74 crystals, 83 quadrupole couplings of various elements lay typically 10% from the measured ones, and within 25% four times in five, though small ones can be far off."}, "notes": ["The gradients are for atoms at rest. Vzz is the tensor's principal value of largest size. A coupling is the size of eQVzz/h, for the isotope's tabulated quadrupole moment Q (Stone, IAEA, INDC(NDS)-0833, 2021)."], "caution": "Some of these results are doubtful; see the notes after them.", "structure": {"cell": {"a": 4.384, "c": 23.654}, "sites": [["Ca", "3a", 0, 0, 0], ["Mg", "6c", 0, 0, 0.1368], ["Pd", "6c", 0, 0, 0.4328], ["As", "6c", 0, 0, 0.2547]], "relaxed_in": "r²SCAN", "starting_structure": "a calculated one from the Alexandria database"}, "values": {"sites": {"Ca": {"Vzz_1e21_V_per_m2": 0.46, "asymmetry": 0.0, "isotope": "43Ca", "quadrupole_coupling_size_MHz": 0.45, "highest_NQR_line_MHz": 0.096}, "Mg": {"Vzz_1e21_V_per_m2": 0.95, "asymmetry": 0.0, "isotope": "25Mg", "quadrupole_coupling_size_MHz": 4.55, "highest_NQR_line_MHz": 1.37}, "Pd": {"Vzz_1e21_V_per_m2": null}, "As": {"Vzz_1e21_V_per_m2": -1.76, "asymmetry": 0.0, "Vzz_axis": "along c (towards a neighbouring Mg)", "isotope": "75As", "quadrupole_coupling_size_MHz": 13.2, "highest_NQR_line_MHz": 6.62}}}, "ground_state": {"method": "r²SCAN", "program": "dft", "energy_above_hull_meV_per_atom": 115, "magnetic_order": "none"}, "notes_on_the_results": {"notes": ["In 10²¹ V/m², Vzz comes out as +6.77 (asymmetry 0.00) at Pd. That isn't given as a value, since it's what is left of large parts that cancel, on which our codes have disagreed.", "By Löwdin's projections, As's p orbital along the axis of Vzz holds 1.47 electrons, and the two across it 1.41 each on average. These counts move charge from anions to cations, so they compare only between sites with like neighbours, and to about 0.03 electron. In our tests an imbalance of under 0.2 electron followed the gradient poorly.", "At Ca and Mg, a coarser mesh of k-points may change the gradient by up to a quarter, or by 0.04 × 10²¹ V/m² where it is small."]}, "run_times": {"this_property": ["r²SCAN single point with electric field gradients (7 atoms, 3,200 k-points): 8 s on 16 vCPUs (AMD EPYC).", "r²SCAN single point with electric field gradients (7 atoms, 1,728 k-points): 32 s on 4 vCPUs (Intel Xeon).", "r²SCAN single point (7 atoms, 864 k-points): 30 s on 4 vCPUs (Intel Xeon).", "Together these used 6.3 vCPU-minutes."]}}